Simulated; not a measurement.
{"formula": "La2MgTiO6", "space_group": "P2_1/c", "property": "relaxed structure and ground state", "method": {"name": "PBEsol", "program": "dft", "in_general": "The crystal is relaxed with density functional theory in a plane-wave PAW code, using PBEsol, a GGA functional, with spin. DFT starts from a learned potential's guess (PET-MAD or PET-OMat) where that lies near the starting structure, and from the starting structure too where the guess goes far. A few collinear magnetic orders are tried wherever a moment survives, and the relaxation keeps the starting symmetry unless such an order lowers it. All this is at 0 K, for perfectly ordered crystals, without zero-point energy, spin–orbit coupling, a Hubbard U or long-range dispersion forces."}, "values": {"volume_Å3_per_atom": 12.05, "density_g_per_cm3": 6.15, "formation_energy_eV_per_atom": -3.346, "band_gap_eV": 3.26, "least_direct_gap_eV": 3.26, "magnetic_order": "none"}, "structure": {"cell": {"a": 5.525, "b": 5.575, "c": 9.569, "beta": 125.15}, "sites": [["La", "4e", 0.2572, 0.0369, 0.7494], ["Mg", "2a", 0, 0, 0], ["Ti", "2d", 0.5, 0, 0.5], ["O", "4e", 0.1767, 0.0198, 0.2572], ["O", "4e", 0.2622, 0.7054, 0.0418], ["O", "4e", 0.3391, 0.2187, 0.044]], "relaxed_in": "PBEsol", "starting_structure": "a measured one from the Crystallography Open Database", "before_relaxation": {"space_group": "P2_1/c", "cell": {"a": 5.547, "b": 5.562, "c": 9.603, "beta": 125.24}, "sites": [["La", "4e", 0.2562, 0.0296, 0.7504], ["Mg", "2a", 0, 0, 0], ["Ti", "2d", 0.5, 0, 0.5], ["O", "4e", 0.1819, 0.0136, 0.2556], ["O", "4e", 0.2623, 0.7013, 0.0328], ["O", "4e", 0.3345, 0.2379, 0.0552]]}}, "measured": ["Measured at an unlisted temperature: a = 5.547 Å, b = 5.562 Å, c = 9.603 Å and β = 125.24° (Lee et al., Journal of Materials Science. Letters 19, 131, 2000; COD 1521493). The relaxed volume is 0.4% smaller. In the measured cell, the relaxed fractional coordinates put every atom within 0.17 Å of its measured place."], "notes_on_the_results": {"notes": ["Relaxed La₂MgTiO₆: space group P2_1/c, 20 atoms in the primitive cell, 12.05 Å³ per atom, 6.15 g/cm³", "Neighbours: La has 8 O at 2.38 to 2.78 Å [2 more O at 3.14 to 3.18 Å]. Mg has 6 O (2 at 2.06 and 4 at 2.07 Å) [MgO₆ octahedron]. Ti has 6 O (2 at 1.95 and 4 at 1.96 Å) [TiO₆ octahedron]. O1 has 1 Ti at 1.96 Å, 1 Mg at 2.06 Å and 2 La at 2.38 and 2.52 Å. O2 has 1 Ti at 1.95 Å, 1 Mg at 2.07 Å and 3 La (1 at 2.42, 1 at 2.65 and 1 at 2.77 Å). O3 has 1 Ti at 1.96 Å, 1 Mg at 2.07 Å and 3 La (1 at 2.42, 1 at 2.64 and 1 at 2.78 Å). The shortest La–Mg distance is 3.24 Å, La–Ti 3.24 Å, La–La 3.86 Å and Mg–Ti 3.91 Å.", "Formation energy: −3.346 eV per atom, from double hcp La (space group P6_3/mmc), hcp Mg (space group P6_3/mmc), ω-Ti (space group P6/mmm; PBEsol puts this form 14 meV per atom lower than hcp Ti) and O₂ molecules.", "Magnetism: no moments survive from a start with parallel spins.", "Band gap (PBEsol): 3.26 eV, direct, at Γ."]}, "run_times": {"this_calculation": ["PBEsol single point, 2 runs (20 atoms): 13 s (150 k-points) and 16 s (36 k-points, spin-polarised) on 4 vCPUs (AMD EPYC).", "PBEsol relaxation (20 atoms, 36 k-points, 6 steps): 68 s on 4 vCPUs (Intel Xeon).", "PBEsol single point with band energies (20 atoms, 36 k-points, bands at 91 k-points): 14 s on 16 vCPUs (Intel Xeon).", "PBEsol single point with band energies (20 atoms, 36 k-points, bands at 15 k-points): 8 s on 4 vCPUs (AMD EPYC).", "Together these used 11 vCPU-minutes."]}}